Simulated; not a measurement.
{"material": "amorphous Si₅₃Mg₄₇ oxynitride with 41% N", "nominal_atomic_percent": {"Mg": 20.71, "N": 22.94, "O": 33.01, "Si": 23.35}, "how_its_cells_were_made": "The learned potential PET-MAD-S 1.6 cooled 6 melts of about 101 atoms (starting temperature 3500 to 4100 K) at 77 to 90 K/ps, with its pressure corrected to DFT's, to 45% of their starting temperature, and then to 300 K in a few ps. VASP, in r²SCAN+rVV10 without spin, then relaxed each glass's atoms and volume at 0 K. Springs kept the hot anions from pairing. So fast a quench leaves more disorder than a real glass has, and the composition may really crystallise or unmix.", "cell": "Number 4 of 6. One cell's values scatter about the glass's.", "atoms_in_the_cell": {"Mg": 20, "N": 22, "O": 33, "Si": 23}, "structure": {"method": "A learned potential's quench, last relaxed in r²SCAN+rVV10 by our DFT code.", "cubic_cell_side_angstrom": 10.508, "positions_angstrom": {"Mg": [[1.79, 6.45, 0.34], [1.08, 9.0, 1.97], [10.16, 8.81, 6.52], [9.62, 1.93, 0.2], [4.41, 5.13, 9.26], [1.38, 6.59, 5.09], [9.37, 1.99, 3.7], [2.01, 3.91, 3.87], [7.6, 4.93, 10.31], [7.7, 4.89, 3.27], [2.68, 10.07, 6.88], [6.82, 8.79, 7.39], [9.27, 6.36, 7.91], [5.28, 2.11, 0.38], [9.44, 8.71, 10.16], [6.79, 4.33, 6.07], [4.55, 8.38, 9.25], [3.73, 3.44, 6.43], [4.06, 9.73, 1.91], [2.38, 1.94, 8.89]], "N": [[2.07, 2.84, 2.15], [0.68, 0.21, 6.64], [8.59, 5.32, 5.39], [9.6, 8.79, 1.99], [7.73, 3.44, 7.72], [5.86, 10.38, 6.53], [7.63, 7.31, 3.74], [10.07, 1.91, 8.7], [5.43, 1.24, 3.96], [6.52, 9.08, 9.45], [9.81, 2.64, 5.94], [3.64, 5.26, 1.27], [10.42, 1.04, 1.97], [4.95, 6.99, 2.57], [5.85, 0.31, 1.26], [8.5, 0.15, 0.29], [8.07, 0.5, 3.15], [6.28, 1.2, 9.16], [5.66, 9.36, 3.73], [2.6, 8.59, 8.26], [5.46, 6.63, 10.22], [8.31, 6.81, 9.57]], "O": [[7.22, 7.92, 1.25], [4.9, 5.04, 6.97], [0.95, 8.36, 10.44], [0.58, 7.07, 7.28], [2.04, 2.52, 6.85], [2.97, 6.72, 6.43], [1.33, 0.24, 9.38], [5.41, 6.91, 5.13], [10.2, 7.6, 4.81], [9.1, 3.83, 0.41], [2.32, 10.5, 2.47], [3.72, 0.64, 8.19], [5.23, 7.58, 7.58], [4.74, 3.01, 2.07], [6.61, 5.03, 1.58], [2.36, 7.58, 2.0], [3.78, 3.32, 4.55], [10.05, 4.52, 7.52], [9.46, 3.82, 2.98], [8.33, 7.8, 6.5], [6.33, 3.81, 4.22], [3.46, 2.98, 10.26], [9.03, 6.06, 1.98], [3.47, 10.11, 5.2], [2.54, 5.97, 8.98], [5.25, 2.51, 7.36], [1.12, 1.76, 4.31], [9.66, 9.52, 8.35], [0.84, 4.75, 5.17], [3.41, 9.39, 0.08], [5.96, 3.8, 9.7], [2.7, 5.81, 3.88], [0.8, 5.11, 1.21]], "Si": [[5.08, 2.87, 3.72], [6.87, 10.48, 10.37], [0.86, 1.76, 5.94], [8.48, 7.58, 2.23], [9.09, 10.45, 1.91], [5.03, 10.41, 5.01], [1.45, 1.35, 2.62], [2.08, 9.28, 9.7], [3.28, 3.54, 1.31], [6.93, 7.56, 10.14], [2.1, 7.05, 7.84], [5.34, 5.94, 1.26], [5.26, 0.82, 7.75], [4.64, 6.59, 6.49], [9.86, 4.65, 1.61], [9.96, 4.39, 5.81], [3.32, 6.44, 2.58], [9.34, 2.98, 7.65], [6.46, 2.8, 8.53], [8.69, 7.01, 5.09], [6.43, 0.27, 2.91], [0.03, 0.36, 8.25], [5.93, 7.69, 3.77]]}}, "density": {"method": "The volume that VASP's r²SCAN+rVV10 gave after the learned potential's quench.", "known_error": "It was 4% from the measured density (root mean square) in 45 oxide glasses and dense films.", "g_per_cm3": 2.82}, "thermal_conductivity": {"method": "Calculated by the harmonic theory of Allen and Feldman, in r²SCAN+rVV10 without spin, by our plane-wave PAW DFT code. That relaxed the cell's atoms again at its volume, to 0.003 eV/Å, and found its force constants by perturbation theory, at 500 eV and Γ. They were interpolated to 4×4×4 wavevectors, with the long-ranged forces of the Born charges. A mode's diffusivity sums its couplings to the others by the heat flux, and we gave that sum's delta function a Gaussian's standard deviation of 1.5 meV, which is four spacings of the lower half of the modes. The modes have Bose–Einstein statistics, and the structure is frozen at every temperature. Anharmonicity, the long free paths of sound waves, any electrons' heat and a film's interfaces are left out.", "known_error": "It usually reads low, and it failed its check on films. For about 55 bulk oxide glasses at room temperature, it gave a median 0.8 of the measured value, and 0.65 to 1.1 for eight in ten. About a quarter of those were measured as diffusivities, which we multiplied by our own heat capacities. For 19 oxide and nitride films the median was 0.8 too, but that range was 0.5 to 1.6, and it predicted the changes between one laboratory's films no better than assuming none. In–Zn and In–Ga–Zn oxides read 0.45 to 0.75, and no oxide of Hf or Zr could be checked. Other temperatures are nearly unchecked, and the cold values can be much lower still, as Si₃N₄'s was at 100 K.", "at_300_k_w_per_m_k": 1.22, "along_x_y_and_z_at_300_k_w_per_m_k": [1.18, 1.27, 1.22], "by_temperature_w_per_m_k": {"100 K": 0.533, "150 K": 0.805, "200 K": 0.995, "250 K": 1.13, "300 K": 1.22, "400 K": 1.35, "500 K": 1.42, "600 K": 1.46}}, "dielectric_response": {"method": "Perturbation theory in r²SCAN+rVV10 by our DFT code, on a shifted 2×2×2 mesh, with the ions' part from the harmonic modes at Γ. One soft mode can dominate that part in a cell.", "known_error": "These weren't themselves checked against measurements. In 356 oxide cells both constants were a median 2% above those of a method in VASP, whose static constant erred by about 25% against measured oxides. That one was 1.6 to 1.8 times too high for five of nine films with much La or Zr, and only 0.4 to 0.6 of the four highest measured constants, those of Nb₂O₅, SrTa₂O₆, LaLuO₃ and a bismuth borate.", "electronic_dielectric_constant": 3.08, "static_dielectric_constant": 8.91, "mean_born_charges_e": {"Mg": 2.04, "N": -2.22, "O": -1.87, "Si": 3.03}}, "run_times": ["r²SCAN+rVV10 relaxation, perturbation theory with a field and Allen–Feldman sums in our DFT code (98 atoms): 304 s on 16 vCPUs (AMD EPYC)."]}